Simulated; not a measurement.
{"title": "F₂ breaking the Ge–Ge back bond of (*Ge)(*Si)(*SiH)GeH, on Si₀.₅Ge₀.₅(100)-(2×1), with one H on each dimer atom, at site 5", "sort": "cleavage of a back bond", "process": "chemical etching, by neutral molecules or atoms in a vacuum, with no ions, light or solvent", "equation": "(*Ge)(*Si)(*SiH)GeH + F₂(g) → (*Si)(*SiH)GeHF + *GeF", "notation": "A star marks an atom that is bound to the rest of the solid, a dot a dangling bond, and (g) one molecule or atom in the gas.", "surface": "Si₀.₅Ge₀.₅(100)-(2×1), with one H on each dimer atom.", "molecules": ["F₂, fluorine"], "series": [{"series": "A molecule breaks one of a surface atom's bonds (the proton's relay: none; the surface: Si₀.₅Ge₀.₅(100)-(2×1), with one H on each dimer atom; the site: 5; the bond: to *Ge (a back bond); the atom's end groups: H; the atom's bonds to the solid: 3)", "what_changes": "the etchant", "here": "F₂"}, {"series": "A molecule breaks one of a surface atom's bonds (the etchant: F₂; the proton's relay: none; the surface: Si₀.₅Ge₀.₅(100)-(2×1), with one H on each dimer atom; the site: 5; the atom's end groups: H; the atom's bonds to the solid: 3; the kind of bond: one to the solid)", "what_changes": "the bond", "here": "to *Ge (a back bond)"}, {"series": "A molecule breaks one of a surface atom's bonds (the etchant: F₂; the proton's relay: none; the atom's end groups: H; the atom's bonds to the solid: 3; the kind of bond: one to the solid)", "what_changes": "the surface and its site, and where an atom has unlike bonds the one that breaks", "here": "Si₀.₅Ge₀.₅(100)-(2×1), with one H on each dimer atom; site 5; (*Ge)(*Si)(*SiH)GeH; bond to *Ge (a back bond)"}], "method": {"slab": "The slab was cut from the bulk crystal, with 7 atomic layers and an H-capped back. The lowest 2 layers and their H are held. For this record DFT relaxed all but the 32 held atoms of the slab's 80 (Ge₂₈Si₂₈H₂₄), in a periodic cell of 11.07 by 11.07 Å at 90° (1.22 nm²) that is 25 Å high. The cell's sides and the held atoms' places were set beforehand, with our DFT code, another plane-wave PAW code.", "dft": "Plane-wave PAW DFT in VASP 6.6.1, with a cutoff of 500 eV, a 2×2 mesh of k-points shifted from Γ by 0.5 and 0.5 of a step, Gaussian smearing of 0.01 eV and a dipole correction. Each gas is one molecule in a box, at the same cutoff. The PAW datasets are VASP's F_GW_new, Ge_GW, Ge_d, H_GW and Si, whose projectors are applied in real space on slabs. Of an element's two, the one with the d shell as valence is for its atoms in the bonds that the search named, those that leave, those bound to N, O or F before the step, and a gas's. Structures were converged on r²SCAN+rVV10's own forces, to 0.03 eV/Å unless a doubt says otherwise, by our optimiser, in which a learned potential only chooses the next point. Each energy is then a single point from a fresh start, with its total moment held at a whole number. Where a closed shell on a slab had orbitals that polarise easily, or a narrow gap, a start with opposed moments was tried too, and a triplet if that won, if the gap was narrow or, in r²SCAN+rVV10, if one atom had filled and empty levels close together. A molecule with a small gap was tried at other total moments. Other methods began from r²SCAN+rVV10's moments, and on a slab kept an open shell's total. The lowest state is given, and that search can miss a lower one. The values in HSE06-D3(BJ), rev-vdW-DF2 and RPBE are such single points on r²SCAN+rVV10's structures, and not those methods' own minima or saddles. RPBE has no dispersion term, so can put a state that dispersion binds, as it does a large adsorbed molecule, far too high. Short launches in RPBE start each run, seed its spins, and print the charges of r²SCAN+rVV10's orbitals, which they then hold still. Their energies and forces, of which VASP can warn, aren't used. HSE06's exact exchange is on VASP's coarser grid (PRECFOCK = Fast), which by an estimate puts about 1% of such cases off by 0.02 to 0.05 eV, or over 10% of a small value.", "search": "Paths were searched with the potential PET-MAD (PET-MAD-S 1.6, learned from r²SCAN without spin), with D3(BJ) added. From 1 choice of reacting atoms it relaxed 80 poses with the bonds half made, tried to climb from 16 of them to saddles, and drove the bonds from 26 other starts, and found 0 paths. A path, or another reaction altogether, may exist. Beside those counts, a second search from 40 new starts, with another learned potential, offered DFT no further path. Paths that begin after some other reaction were refused. That was so for 15 of the first search's tries, so another reaction may come first. Products with no other broken bond were also sought from every side of the bond. In a further try DFT led the etchant to the bond along 1 open line, which PET-MAD had helped to choose. On a line, one of the etchant's atoms was held near points 0.2 Å apart while the rest relaxed roughly, and was then let go. Saddles were sought freely from the humps of any line that ended as asked. Of 1 start, none gave the step's new bonds with no other change, and 1 took the etchant to another atom or bond.", "zero_point_terms": "They are harmonic, from the vibrations of 12 atoms at and around the reacting bonds, with all the others held. DFT's are from central differences of 0.03 Å, which soften the turning of an X–H, so that a free H₂'s or HF's reads up to about 200i cm⁻¹. "}, "known_errors": ["Where 17 saddles from the same search were set against experiments, mostly for small molecules on silicon and metals, r²SCAN+rVV10's energy from the gas was off by 0.38 eV on average (70% of their mean size), and too low in 16. Against seven measured activation energies of eliminations from silanes, halodisilanes and germanes in the gas, r²SCAN+rVV10 with zero-point terms was off by 0.18 eV on average (8%), and missed our mark on the changes between like reactions (0.28 eV off, or about 100% of their mean size). On those molecules ωB97M-V (7%) and CCSD(T) (5%) met our marks. The highest step of one atom's removal didn't predict the measured activation energies of eight whole etches of Si and SiO₂, and missed our mark. Three of those, all by halogens or their atoms, had a stage for which no path to a stable product was found, and the other five were off by 0.8 eV on average (about 80%). These checks, and any counts of repeated searches, are from calculations in our DFT code, another code. The quickest 26 of 28 steps that were searched afresh in both codes had the same sort of outcome, though in one a search found only a part of the path. Their r²SCAN+rVV10 barriers and other energies differed by a mean 0.018 eV (under 2%), and by at most 0.05 eV but for two reaction energies (0.13 and 0.28 eV), whose searches probably found different products. The other 2 weren't compared.", "In a random 44 steps with a whole barrier, a harder search from another seed moved that by a mean 0.04 eV (3%), and lowered no highest saddle by over 0.05 eV, but in two it found only a barrier 0.3 or 0.5 eV (5 or 48%) higher. Of eight with a partial or stray path, it lowered one by 1.05 eV (75% of those barriers' mean). Of 11 with no barrier, it gave a saddle in one. ", "Energies are electronic ones, extrapolated to no smearing, with no zero-point, thermal or entropy terms and no spin–orbit coupling. They hold for this slab and coverage, and the slab's size wasn't varied for this case."], "doubts": ["In this step both of the molecule's halves form new bonds. A step in which one atom is taken and the rest escapes as a radical wasn't searched, and may be easier.", "The alloy is one random arrangement, with each layer half Ge and every dimer Si–Ge, whereas Ge gathers at a real face."], "reacting_bonds": {"mechanism_searched": "The reacting Ge atom gains F, and the Ge atom from which it parts gains F.", "where_the_product's_search_began": "directly", "bonds_to_form": ["Ge54–F81", "Ge46–F82"], "bonds_to_break": ["F81–F82", "Ge54–Ge46"]}, "outcome": "No path for this step was found, so the barrier is unknown. The search ended thus: “The search with the potential found no path.” The product is the lowest that a separate search with the potential found, relaxed by DFT.", "values": [{"quantity": "barrier", "definition": "No path was found.", "eV": null}, {"quantity": "reaction energy", "definition": "The energy of the surface after the step less that of the reactants apart. It's negative where the step releases energy.", "eV": {"r²SCAN+rVV10": -5.48, "HSE06-D3(BJ)": -5.18, "rev-vdW-DF2": -5.28, "RPBE": -4.68}, "agreement": "The slab's 3 methods with dispersion agree on the sign, and span 0.30 eV, or 5% of r²SCAN+rVV10's value. RPBE, without dispersion, has the same sign as r²SCAN+rVV10.", "zero_point_term_to_add_eV": {"r²SCAN+rVV10": 0.04}}], "states": {"about": "All of these are r²SCAN+rVV10's, unless a key names another method. An atom's number is its place in the cell, and a bonded neighbour is any atom within about 1.3 times the sum of the covalent radii, which at a saddle can be a mere contact. Energies count from the surface before the step, with any arriving gas far away. Stiff vibrations are the harmonic ones above 1300 cm⁻¹, of the atoms around the reacting bonds alone. A slab's gap and edges are those of the whole thin slab at its k-points, surface states and underside included, so they aren't the material's own. Those points omit Γ, so they can overstate even the slab's gap, and serve only to compare states. Where a molecule has no bound empty level, its LUMO is a state of its box. The dipole is the whole cell's, and is positive where its positive end is on top. Bader's charges are left out where their basins were doubtful, and on a slab with covalent bonds between like atoms, where their signs can mislead. Hirshfeld's are on another scale, and are usually several times smaller. ", "in_order": [{"state": "the surface before the step", "is": "a minimum", "lengths_Å": {"Ge54–Ge46": 2.44}, "stiff_vibrations_per_cm": [2058, 2155, 2160], "bonded_neighbours_Å": {"Ge46": "Si53 2.38, Ge38 2.44, Ge54 2.44, Ge33 2.46", "Ge54": "H78 1.54, Si43 2.40, Si55 2.46, Ge46 2.44"}, "hirshfeld_charges_e": {"Ge46": -0.01, "Ge54": 0.06}, "gap_eV": {"r²SCAN+rVV10": 1.68, "HSE06-D3(BJ)": 2.07}, "band_edges_from_the_vacuum_eV": {"r²SCAN+rVV10": {"highest_filled": -5.06, "lowest_empty": -3.38}, "HSE06-D3(BJ)": {"highest_filled": -5.26, "lowest_empty": -3.19}}, "dipole_e_Å": 0.01}, {"state": "the arriving gas", "is": "a molecule of F₂", "lengths_Å": {"F81–F82": 1.4}, "bonded_neighbours_Å": {"F81": "F82 1.40", "F82": "F81 1.40"}, "hirshfeld_charges_e": {"F81": 0.0, "F82": 0.0}, "homo_lumo_gap_eV": {"r²SCAN+rVV10": 4.66, "HSE06-D3(BJ)": 7.13}}, {"state": "the surface after the step", "is": "a minimum", "energy_eV": -5.48, "lengths_Å": {"Ge54–F81": 1.79, "Ge46–F82": 1.82, "F81–F82": 2.49, "Ge54–Ge46": 3.63}, "stiff_vibrations_per_cm": [2055, 2156, 2191], "bonded_neighbours_Å": {"Ge46": "F82 1.82, Si53 2.39, Ge33 2.40, Ge38 2.47", "Ge54": "H78 1.54, F81 1.79, Si55 2.41, Si43 2.49", "F81": "Ge54 1.79", "F82": "Ge46 1.82"}, "hirshfeld_charges_e": {"Ge46": 0.16, "Ge54": 0.25, "F81": -0.23, "F82": -0.22}, "gap_eV": {"r²SCAN+rVV10": 1.81, "HSE06-D3(BJ)": 2.19}, "band_edges_from_the_vacuum_eV": {"r²SCAN+rVV10": {"highest_filled": -5.33, "lowest_empty": -3.52}, "HSE06-D3(BJ)": {"highest_filled": -5.53, "lowest_empty": -3.33}}, "dipole_e_Å": -0.13}]}, "structures": {"about": "Positions in Å of the reacting groups and the atoms that hold them, with the vacuum along +z. The minima and saddles are r²SCAN+rVV10's. The slab is periodic in its plane, so two bonded atoms may be printed a cell apart.", "the surface before the step": "Ge33 2.73 5.49 12.62; Ge38 -0.01 8.32 12.37; Si43 4.08 9.78 13.85; Ge46 1.29 6.98 13.94; Si53 -0.54 6.05 15.15; Ge54 2.27 8.88 15.13; Si55 0.51 10.59 15.08; H78 2.67 8.54 16.58", "the surface after the step": "Ge33 2.74 5.33 12.45; Ge38 0.11 8.37 12.47; Si43 3.95 9.81 13.99; Ge46 1.32 6.69 13.82; Si53 -0.52 6.02 15.19; Ge54 2.20 9.64 15.76; Si55 0.31 10.99 15.14; H78 2.88 10.03 17.08; F81 1.25 8.22 16.31; F82 2.84 7.21 14.68"}, "run_times": ["search for the step's paths with the learned potential PET-MAD and D3(BJ), 2 runs (82 atoms): 420 to 4,699 s each on 16 vCPUs (AMD EPYC, Intel Xeon).", "starts for a second search with the learned potential PET-MAD and D3(BJ), 2 runs (82 atoms): 159 to 356 s each on 8 vCPUs (AMD EPYC, Intel Xeon).", "searches for saddles and their ends with a learned potential, and not DFT, 2 runs (82 atoms): 37 to 283 s each on one shared H100.", "search for the lowest product with the learned potential PET-MAD and D3(BJ) (82 atoms): 365 s on 16 vCPUs (AMD EPYC).", "r²SCAN+rVV10 relaxation in VASP, with the learned potential PET-MAD choosing the steps, 4 runs (80 to 82 atoms): 336 to 822 s each on 32 vCPUs (AMD EPYC).", "r²SCAN+rVV10 single point in VASP, after a rough start in RPBE, 6 runs (80 to 82 atoms): 281 to 9,464 s each on 32 vCPUs (AMD EPYC).", "r²SCAN+rVV10 relaxation of a molecule in VASP, with the learned potential PET-MAD choosing the steps (2 atoms): 123 s on 8 vCPUs (AMD EPYC).", "r²SCAN+rVV10 single point of a molecule in VASP, after a rough start in RPBE (2 atoms): 95 s on 8 vCPUs (AMD EPYC).", "rev-vdW-DF2 single point of a molecule in VASP, after a rough start in RPBE (2 atoms): 82 s on 8 vCPUs (AMD EPYC).", "RPBE single point of a molecule in VASP, after a rough start in RPBE (2 atoms): 48 s on 8 vCPUs (AMD EPYC).", "HSE06-D3(BJ) single point of a molecule in VASP, after a rough start in RPBE (2 atoms): 30 s on 8 vCPUs (AMD EPYC).", "rev-vdW-DF2 single point in VASP, after a rough start in RPBE, 4 runs (80 to 82 atoms): 249 to 513 s each on 16 vCPUs (AMD EPYC, Intel Xeon).", "RPBE single point in VASP, after a rough start in RPBE, 4 runs (80 to 82 atoms): 121 to 265 s each on 16 vCPUs (AMD EPYC, Intel Xeon).", "HSE06-D3(BJ) single point in VASP, after a rough start in RPBE, 4 runs (80 to 82 atoms): 519 to 1,582 s each on 32 vCPUs (AMD EPYC, Intel Xeon).", "r²SCAN+rVV10 force constants by finite differences in VASP, 4 runs (80 to 82 atoms): 3,723 to 5,615 s each on 32 vCPUs (AMD EPYC, Intel Xeon).", "r²SCAN+rVV10 force constants by finite differences in VASP (2 atoms): 323 s on 8 vCPUs (AMD EPYC).", "r²SCAN+rVV10 search for saddles and their ends in VASP, with the learned potential PET-MAD choosing the steps (82 atoms): 9,356 s on 32 vCPUs (AMD EPYC).", "search for open lines to the bond with the learned potential PET-MAD and D3(BJ) (82 atoms): 595 s on 16 vCPUs (AMD EPYC).", "r²SCAN+rVV10 search for a direct attack in VASP, with the learned potential PET-MAD choosing the steps (82 atoms): 6,721 s on 32 vCPUs (AMD EPYC).", "search for an intact product with the learned potential PET-MAD and D3(BJ) (82 atoms): 222 s on 16 vCPUs (AMD EPYC)."]}